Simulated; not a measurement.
{"formula": "MnPt6Cu5", "space_group": "P2/m", "property": "altermagnetism and spin splitting", "method": {"name": "r²SCAN", "program": "dft", "known_error": "Its classing of a given order agreed with a second analysis for all 137 antiferromagnets in our tests, so it is as sure as the calculated order and structure."}, "notes": ["The values leave out spin–orbit coupling.", "The remaining notes are on the crystal's structure and ground state.", "r²SCAN can give a metal moments that are too large, or that the real one lacks, and can choose the wrong order."], "values": {"is_altermagnet": false, "largest_spin_moment_within_a_sphere_μB": 3.92}, "structure": {"cell": {"a": 4.532, "b": 5.516, "c": 6.581, "beta": 94.54}, "sites": [["Mn", "1a", 0, 0, 0], ["Pt", "2j", 0.5, 0.2512, 0], ["Pt", "4o", 0.1663, 0.2511, 0.3344], ["Cu", "1b", 0, 0.5, 0], ["Cu", "2m", 0.3361, 0, 0.6646], ["Cu", "2n", 0.3335, 0.5, 0.6689]], "relaxed_in": "r²SCAN", "starting_structure": "a calculated one from the Alexandria database"}, "ground_state": {"method": "r²SCAN", "program": "dft", "energy_above_hull_meV_per_atom": 16, "magnetic_order": "antiferromagnetic"}, "notes_on_the_results": {"notes": ["In the calculated order, spins are opposed in all of the Mn–Mn pairs at 4.53 Å and in all at 5.52 Å. The real crystal's pattern can be another.", "It isn't an altermagnet, since a translation takes one spin's atoms to the other's, which makes the two spins' bands the same at every k-point. None of the orders that were searched is one."]}}